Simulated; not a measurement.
{"formula": "ThCoGe", "space_group": "Cmcm", "property": "plasma frequency and Fermi velocity", "method": {"name": "r²SCAN", "program": "The DFT code and BoltzTraP2 26.3.1", "known_error": "In our tests on 28 metals, its plasma frequencies missed the measured ones by 13% in the median and were mostly too high, most of all in the magnets Fe and FeSn, at 1.7 and 2.6 times the measured."}, "notes": ["BoltzTraP2 interpolated the bands from 746 irreducible k-points. The sums over the Fermi surface are at 300 K, without spin–orbit coupling. The plasma frequency is Drude's, unscreened. All electrons are taken to have one mean free path λ, which isn't calculated. Correlations that make electrons heavier are left out.", "These are the figures of the magnetic order that is given, and can change much with that order.", "The remaining notes are on the crystal's structure and ground state.", "r²SCAN puts the magnetic metals Cr, Fe and Co too low in energy beside many of their compounds, so one that has been made can seem unstable, most of all where that element is among its competing phases.", "r²SCAN can give a metal moments that are too large, or that the real one lacks, and can choose the wrong order."], "caution": "The crystal's structure or ground state is in some doubt; see the notes after the results.", "structure": {"cell": {"a": 4.056, "b": 7.346, "c": 8.03}, "sites": [["Th", "4a", 0, 0, 0], ["Co", "4c", 0, 0.3505, 0.25], ["Ge", "4c", 0, 0.6754, 0.25]], "relaxed_in": "r²SCAN", "starting_structure": "a calculated one, made by putting other elements into a structure from the Materials Project or the Crystallography Open Database and relaxing it with the learned potential PET-OMat"}, "values": {"plasma_frequency_eV": 2.74, "rms_fermi_velocity_1e5_m_per_s": 3.04, "resistivity_times_mean_free_path_1e-16_ohm_m2": 21.1, "lowest_plasma_frequency_eV": 2.53, "highest_plasma_frequency_eV": 2.9, "resistivity_times_mean_free_path_along_best_axis_1e-16_ohm_m2": 19.5, "resistivity_times_mean_free_path_along_worst_axis_1e-16_ohm_m2": 23.9, "spin_polarisation_of_current_percent": -23}, "ground_state": {"method": "r²SCAN", "program": "dft", "energy_above_hull_meV_per_atom": 39, "magnetic_order": "ferromagnetic"}, "notes_on_the_results": {"notes": ["The plasma frequency is 2.90 eV along a, 2.78 along c and 2.53 along b, with a root mean square of 2.74.", "The resistivity times λ is 19.5 × 10⁻¹⁶ Ω m² along a, 20.6 along c and 23.9 along b, with a harmonic mean of 21.1.", "The mean plasma frequency is 1.70 eV for the majority spin and 2.15 eV for the minority spin, which add in squares. In these sums the two spins have 0.16 and 0.46 states per eV and atom, with root-mean-square velocities of 3.73 and 2.76 × 10⁵ m/s. With one relaxation time, the current's spin polarisation is 23%, in favour of the minority spin.", "The remaining notes are on the crystal's structure and ground state.", "The crystal lies 39 meV per atom above another structure of this formula, one built by analogy with a form of CeCoGe, in space group P4/nmm."]}, "run_times": {"this_property": ["r²SCAN single point with band energies, 5 runs (6 atoms, 768 k-points, spin-polarised): from 16 s (bands at 292 k-points) to 32 s (bands at 746 k-points) on 16 vCPUs (Intel Xeon), summing to 1.9 min.", "BoltzTraP2, band interpolation and Boltzmann transport, 3 runs (6 atoms): from 5 s (12 bands, 118 irreducible k-points) to 7 s (13 bands, 746 irreducible k-points) on 4 vCPUs (Intel Xeon), summing to 17 s.", "Together these used 31 vCPU-minutes."]}}